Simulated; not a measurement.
{"formula": "Hf2TiP2", "space_group": "P4/mbm", "property": "plasma frequency and Fermi velocity", "method": {"name": "r²SCAN", "program": "The DFT code and BoltzTraP2 26.3.1", "known_error": "In our tests on 28 metals, its plasma frequencies missed the measured ones by 13% in the median and were mostly too high, most of all in the magnets Fe and FeSn, at 1.7 and 2.6 times the measured."}, "notes": ["BoltzTraP2 interpolated the bands from 2035 irreducible k-points. The sums over the Fermi surface are at 300 K, without spin–orbit coupling. The plasma frequency is Drude's, unscreened. All electrons are taken to have one mean free path λ, which isn't calculated. Correlations that make electrons heavier are left out."], "structure": {"cell": {"a": 6.721, "c": 3.592}, "sites": [["Hf", "4g", 0.1634, 0.6634, 0], ["Ti", "2b", 0, 0, 0.5], ["P", "4h", 0.3591, 0.8591, 0.5]], "relaxed_in": "r²SCAN", "starting_structure": "a calculated one from the Alexandria database"}, "values": {"plasma_frequency_eV": 2.57, "rms_fermi_velocity_1e5_m_per_s": 3.73, "resistivity_times_mean_free_path_1e-16_ohm_m2": 29.9, "lowest_plasma_frequency_eV": 2.48, "highest_plasma_frequency_eV": 2.62, "resistivity_times_mean_free_path_along_best_axis_1e-16_ohm_m2": 29.8, "resistivity_times_mean_free_path_along_worst_axis_1e-16_ohm_m2": 30.2}, "ground_state": {"method": "r²SCAN", "program": "dft", "energy_above_hull_meV_per_atom": 93, "magnetic_order": "none"}, "notes_on_the_results": {"notes": ["The plasma frequency is 2.62 eV in the ab plane and 2.48 along c, with a root mean square of 2.57. On their own k-mesh, these sums have 0.30 states per eV and atom at the Fermi level.", "The resistivity times λ is 29.8 × 10⁻¹⁶ Ω m² in the ab plane and 30.2 along c, with a harmonic mean of 29.9."]}, "run_times": {"this_property": ["r²SCAN single point with band energies (10 atoms, 252 k-points, bands at 60 k-points): 29 s on 4 vCPUs (Intel Xeon).", "r²SCAN single point with band energies, 8 runs (10 atoms, 252 k-points): from 9 s (bands at 138 k-points) to 34 s (bands at 2,035 k-points) on 16 vCPUs (AMD EPYC), summing to 2.2 min.", "BoltzTraP2, band interpolation and Boltzmann transport, 5 runs (10 atoms, 7 bands): from 3 s (60 irreducible k-points) to 31 s (2,035 irreducible k-points) on 4 vCPUs (AMD EPYC), summing to 47 s.", "Together these used 41 vCPU-minutes."]}}